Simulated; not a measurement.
{"formula": "CaRh2Al10", "space_group": "Cmcm", "property": "relaxed structure and formation energy", "method": {"name": "r²SCAN", "program": "dft", "known_error": "On alloys and other crystals with few anions or none in our tests, it missed measured formation enthalpies by 0.05 eV per atom and volumes by 1.5% on average. Its competing phases and elements may have used any of our builds. Put on one zero, their energies agreed within 0.13 meV per atom in nine of ten, but about one magnetic run in fifty ended in another state."}, "notes": ["A learned potential took the relaxation's first steps, and DFT finished it. No distortion of lower symmetry was looked for, except any that an order of spins or orbitals brings, so the crystal may be unstable against one.", "The hull is built from a list of measured and predicted phases of these elements, in the same method. Most of those were relaxed by a learned potential and then loosely by DFT, which in a few left the potential's cell as it was.", "In our tests the cohesive energies of 22 transition metals missed by 0.4 eV per atom on average, and a compound carries its elements' errors in proportion.", "The states at the Fermi level are averaged over about 0.1 eV.", "A label such as Al1 counts that element's sites, in the structure's order.", "The formation energy is relative to fcc Ca, fcc Rh and fcc Al.", "Our list of phases has no other structure of this formula, so none was compared."], "values": {"formation_energy_eV_per_atom": -0.566, "energy_above_hull_meV_per_atom": 0, "cohesive_energy_eV_per_atom": 4.33, "band_gap_eV": 0.0, "states_at_fermi_level_per_eV_per_atom": 0.16, "unenhanced_sommerfeld_coefficient_mJ_per_K2_per_mol_of_atoms": 0.37, "density_g_per_cm3": 4.07, "volume_Å3_per_atom": 16.18, "magnetic_order": "none", "dimensions_of_bonding": 3, "is_polar": false, "nearest_neighbours_Å": {"Rh–Al": 2.57, "Al–Al": 2.66, "Ca–Al": 3.16}, "neighbours": {"Ca": "16 Al at 3.16 to 3.64 Å and 4 Rh at 3.45 Å", "Rh": "10 Al at 2.57 to 2.76 Å and 2 Ca at 3.45 Å [icosahedron]", "Al1": "2 Rh at 2.58 Å, 8 Al at 2.69 to 2.86 Å and 2 Ca at 3.31 Å [distorted icosahedron]", "Al2": "2 Rh at 2.61 Å, 8 Al at 2.66 to 2.91 Å and 2 Ca at 3.20 and 3.21 Å [distorted icosahedron]", "Al3": "8 Al at 2.66 to 3.06 Å, 2 Rh at 2.67 Å and 1 Ca at 3.16 Å", "Al4": "9 Al at 2.67 to 3.06 Å, 2 Rh at 2.76 Å and 1 Ca at 3.19 Å", "Al5": "2 Rh at 2.57 Å, 8 Al at 2.69 to 2.83 Å and 2 Ca at 3.21 and 3.64 Å"}, "lowest_mixture_of_other_formulas": [{"formula": "Rh2Al9", "space_group": "P2_1/c", "share_of_atoms": 0.705, "formation_energy_eV_per_atom": -0.517, "structure_is_from": "the Materials Project"}, {"formula": "CaAl2", "space_group": "Fd-3m", "share_of_atoms": 0.173, "formation_energy_eV_per_atom": -0.363, "structure_is_from": "the Materials Project"}, {"formula": "Ca3Rh4Al12", "space_group": "P6_3/mmc", "share_of_atoms": 0.122, "formation_energy_eV_per_atom": -0.768}], "energy_above_that_mixture_meV_per_atom": -45}, "structure": {"cell": {"a": 9.042, "b": 10.267, "c": 9.065}, "sites": [["Ca", "4c", 0, 0.1251, 0.25], ["Rh", "8d", 0.25, 0.25, 0], ["Al", "8e", 0.225, 0, 0], ["Al", "8f", 0, 0.1585, 0.6009], ["Al", "8f", 0, 0.3792, 0.0538], ["Al", "8g", 0.1476, 0.6268, 0.25], ["Al", "8g", 0.2267, 0.3653, 0.25]], "relaxed_in": "r²SCAN", "before_relaxation": {"source": "a calculated one from the Alexandria database", "space_group": "Cmcm", "cell": {"a": 9.111, "b": 10.314, "c": 9.14}, "sites": [["Ca", "4c", 0, 0.1257, 0.25], ["Rh", "8d", 0.25, 0.25, 0], ["Al", "8e", 0.2232, 0, 0], ["Al", "8f", 0, 0.1576, 0.6012], ["Al", "8f", 0, 0.3789, 0.0533], ["Al", "8g", 0.1476, 0.6267, 0.25], ["Al", "8g", 0.2245, 0.3653, 0.25]]}}, "notes_on_the_results": {"notes": ["The relaxed crystal is itself among the listed phases, one from Alexandria.", "No moments survive from a start with parallel spins."]}, "run_times": {"relaxation_and_ground_state": ["The learned potential PET-MAD, first guess at the structure, which DFT may not use (26 atoms): 15 s on 4 vCPUs (AMD EPYC).", "r²SCAN single point, 2 runs (26 atoms): 17 s (72 k-points, light settings) and 33 s (32 k-points, spin-polarised) on 4 vCPUs (AMD EPYC).", "r²SCAN single point, 2 runs (26 atoms): 10 s (72 k-points, spin-polarised, light settings) and 13 s (240 k-points) on 16 vCPUs (AMD EPYC).", "r²SCAN relaxation (26 atoms, 108 k-points, 5 steps): 18 s on 16 vCPUs (AMD EPYC).", "r²SCAN single point with band energies (26 atoms, 108 k-points, bands at 109 k-points): 21 s on 16 vCPUs (AMD EPYC).", "Together these used 21 vCPU-minutes."]}}